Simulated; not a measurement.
{"material": "amorphous Ge₁₀Se₉₀", "nominal_atomic_percent": {"Ge": 10.0, "Se": 90.0}, "how_its_cells_were_made": "A learned potential (a NEP) cooled 6 melts of about 100 atoms (starting temperature 1200 K) at 0.7 K/ps, under 0.3 GPa, and another, PET-MAD, annealed them. VASP, in r²SCAN+rVV10 without spin, then relaxed each glass's atoms and volume at 0 K. The melts were cooled under a load, which was chosen to bring six trial glasses near their measured densities. So fast a quench leaves more disorder than a real glass has, and the composition may really crystallise or unmix.", "cell": "Number 1 of 6. One cell's values scatter about the glass's.", "atoms_in_the_cell": {"Ge": 10, "Se": 90}, "structure": {"method": "A learned potential's quench, last relaxed in r²SCAN+rVV10 by our DFT code.", "cubic_cell_side_angstrom": 14.613, "positions_angstrom": {"Ge": [[12.3, 5.97, 0.73], [13.24, 3.78, 3.09], [12.73, 9.97, 6.31], [7.7, 12.73, 2.81], [3.78, 4.77, 0.89], [6.18, 8.58, 11.91], [6.98, 0.77, 11.65], [5.15, 4.48, 6.97], [9.92, 14.58, 11.88], [9.35, 3.74, 0.79]], "Se": [[5.75, 10.08, 13.73], [13.28, 6.93, 8.45], [14.0, 12.68, 4.1], [11.32, 12.94, 10.84], [2.28, 13.31, 13.15], [7.59, 12.51, 8.97], [2.12, 9.74, 0.4], [4.92, 0.15, 10.65], [5.95, 6.25, 8.36], [8.01, 9.36, 10.57], [7.22, 3.6, 1.89], [13.3, 0.31, 8.92], [13.36, 3.85, 0.72], [13.32, 11.84, 0.94], [14.14, 11.93, 6.26], [3.25, 8.28, 4.87], [3.82, 8.17, 0.58], [4.44, 5.76, 10.12], [11.44, 9.26, 4.41], [6.59, 6.3, 12.44], [13.04, 14.18, 0.93], [13.54, 11.28, 13.3], [4.22, 2.29, 13.29], [1.35, 9.34, 3.97], [11.08, 2.98, 3.88], [3.56, 0.38, 5.74], [13.85, 6.18, 11.88], [14.33, 8.22, 6.72], [5.81, 13.9, 8.61], [0.94, 7.78, 11.89], [6.95, 6.73, 4.95], [6.57, 2.66, 13.02], [6.02, 5.55, 1.38], [8.76, 1.06, 10.1], [13.45, 5.94, 4.08], [1.15, 10.08, 8.81], [3.33, 4.47, 13.17], [2.11, 13.8, 8.7], [2.19, 3.64, 3.83], [11.28, 1.52, 13.1], [12.21, 14.38, 4.12], [10.06, 5.89, 1.52], [2.99, 3.76, 7.68], [11.29, 10.3, 8.18], [9.91, 3.44, 13.04], [9.94, 12.31, 2.07], [13.99, 1.58, 7.02], [4.05, 8.83, 10.92], [0.54, 0.59, 1.12], [8.93, 6.53, 12.58], [9.73, 6.54, 10.35], [14.52, 9.6, 10.73], [9.39, 10.55, 0.58], [9.3, 9.21, 5.45], [12.55, 3.4, 6.87], [12.15, 7.05, 13.24], [6.37, 10.77, 2.43], [14.1, 4.83, 8.12], [13.57, 7.33, 2.16], [8.77, 5.21, 4.74], [0.29, 2.3, 4.0], [11.36, 11.18, 12.38], [9.11, 3.57, 8.29], [4.32, 11.02, 12.03], [4.38, 13.57, 1.53], [10.65, 4.44, 9.81], [8.15, 9.27, 2.1], [1.24, 0.77, 13.51], [2.79, 11.71, 9.48], [9.98, 8.43, 7.53], [9.84, 5.34, 6.78], [3.88, 12.87, 4.76], [6.46, 2.48, 6.95], [3.72, 9.66, 6.73], [5.37, 1.7, 5.01], [0.64, 0.29, 10.18], [2.5, 6.48, 1.84], [2.25, 10.89, 2.45], [4.53, 13.65, 13.72], [2.46, 5.75, 8.82], [6.45, 14.57, 1.87], [8.05, 13.69, 13.0], [10.27, 1.87, 1.99], [5.2, 11.3, 5.95], [9.67, 12.53, 6.0], [5.08, 5.32, 4.75], [7.82, 13.61, 5.03], [3.37, 2.69, 1.98], [6.82, 10.28, 8.77], [11.24, 14.26, 6.2]]}}, "density": {"method": "The volume that VASP's r²SCAN+rVV10 gave after the learned potential's quench.", "known_error": "It was about 4% under the measured density in 32 chalcogenide glasses and films.", "g_per_cm3": 4.17}, "thermal_conductivity": {"method": "Calculated by the harmonic theory of Allen and Feldman, in r²SCAN+rVV10 without spin, by our plane-wave PAW DFT code. That relaxed the cell's atoms again at its volume, to 0.003 eV/Å, and found its force constants by perturbation theory, at 300 eV and Γ. They were interpolated to 4×4×4 wavevectors, with the long-ranged forces of the Born charges. A mode's diffusivity sums its couplings to the others by the heat flux, and we gave that sum's delta function a Gaussian's standard deviation of 0.36 meV, which is four spacings of the lower half of the modes. The modes have Bose–Einstein statistics, and the structure is frozen at every temperature. Anharmonicity, the long free paths of sound waves, any electrons' heat and a film's interfaces are left out.", "known_error": "It usually reads low, and it failed its check on changes. For about 35 chalcogenide glasses and films at room temperature, it gave a median of about 0.75 of the measured value, and 0.6 to 1.15 for eight in ten. Most bulk selenides read about 0.7, as did Ge₂Sb₂Te₅, the best-measured film, while one laboratory's films and two Te-rich glasses mostly read high. It followed the changes among bulk Ge–Ga–Se glasses, but among like tellurides it did worse than assuming none. Other temperatures are unchecked, and many such glasses soften or crystallise below 600 K.", "at_300_k_w_per_m_k": 0.127, "along_x_y_and_z_at_300_k_w_per_m_k": [0.124, 0.13, 0.128], "by_temperature_w_per_m_k": {"100 K": 0.118, "150 K": 0.123, "200 K": 0.126, "250 K": 0.127, "300 K": 0.127, "400 K": 0.128, "500 K": 0.128, "600 K": 0.128}}, "dielectric_response": {"method": "Perturbation theory in r²SCAN+rVV10 by our DFT code, on one shifted k-point, with the ions' part from the harmonic modes at Γ. One soft mode can dominate that part in a cell.", "known_error": "These weren't checked against measurements, and defect levels in a quenched cell's gap can inflate them. In 99 chalcogenide cells the electronic constant was a median 6% above that of a method in VASP, and the static one 9%.", "electronic_dielectric_constant": 6.97, "static_dielectric_constant": 8.64, "mean_born_charges_e": {"Ge": 2.25, "Se": -0.25}}, "run_times": ["r²SCAN+rVV10 relaxation, perturbation theory with a field and Allen–Feldman sums in our DFT code (100 atoms): 1,186 s on 16 vCPUs (AMD EPYC)."]}